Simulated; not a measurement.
{"formula": "BiSc5Se4", "space_group": "Immm", "property": "plasma frequency and Fermi velocity", "method": {"name": "r²SCAN", "program": "The DFT code and BoltzTraP2 26.3.1", "known_error": "In our tests on 28 metals, its plasma frequencies missed the measured ones by 13% in the median and were mostly too high, most of all in the magnets Fe and FeSn, at 1.7 and 2.6 times the measured."}, "notes": ["BoltzTraP2 interpolated the bands from 1104 irreducible k-points. The sums over the Fermi surface are at 300 K, without spin–orbit coupling. The plasma frequency is Drude's, unscreened. All electrons are taken to have one mean free path λ, which isn't calculated. Correlations that make electrons heavier are left out."], "values": {"plasma_frequency_eV": 4.21, "rms_fermi_velocity_1e5_m_per_s": 5.04, "resistivity_times_mean_free_path_1e-16_ohm_m2": 14.9, "lowest_plasma_frequency_eV": 3.3, "highest_plasma_frequency_eV": 4.91, "resistivity_times_mean_free_path_along_best_axis_1e-16_ohm_m2": 11.7, "resistivity_times_mean_free_path_along_worst_axis_1e-16_ohm_m2": 22.4}, "structure": {"cell": {"a": 3.942, "b": 5.602, "c": 19.67}, "sites": [["Bi", "2a", 0, 0, 0], ["Sc", "2d", 0.5, 0, 0.5], ["Sc", "4j", 0.5, 0, 0.1108], ["Sc", "4j", 0.5, 0, 0.301], ["Se", "4i", 0, 0, 0.2047], ["Se", "4i", 0, 0, 0.3991]], "relaxed_in": "r²SCAN", "starting_structure": "a calculated one from the Alexandria database"}, "ground_state": {"method": "r²SCAN", "program": "dft", "energy_above_hull_meV_per_atom": 63, "magnetic_order": "none"}, "notes_on_the_results": {"notes": ["The plasma frequency is 4.91 eV along b, 4.26 along a and 3.30 along c, with a root mean square of 4.21. On their own k-mesh, these sums have 0.58 states per eV and atom at the Fermi level.", "The resistivity times λ is 11.7 × 10⁻¹⁶ Ω m² along b, 14.2 along a and 22.4 along c, with a harmonic mean of 14.9."]}, "run_times": {"this_property": ["r²SCAN single point with band energies, 7 runs (10 atoms, 240 k-points): from 11 s (bands at 65 k-points) to 74 s (bands at 1,104 k-points) on 16 vCPUs, summing to 3.1 min.", "BoltzTraP2, band interpolation and Boltzmann transport, 4 runs (10 atoms, 8 bands): from 4 s (65 irreducible k-points) to 13 s (1,104 irreducible k-points) on 4 vCPUs (AMD EPYC), summing to 29 s.", "Together these used 51 vCPU-minutes."]}}